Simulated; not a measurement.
{"formula": "CuSO4", "space_group": "Pnma", "property": "infrared spectrum", "method": {"name": "r²SCAN, from the harmonic vibrations at Γ and the Born charges, with those charges from Berry phases, and with the electronic permittivity in HSE06", "program": "dft", "known_error": "In our tests of r²SCAN on 200 measured infrared and Raman lines of 41 crystals, half of the frequencies were within 1.6% and nine in ten within 7%, soft ones worst, but no intensity was compared with a measurement; none of those tests was on a magnet."}, "notes": ["In our tests HSE06's electronic permittivity was 5% below the measured one in MnO, and 7 to 25% below PBEsol+U's in four oxides.", "By symmetry, the optical modes are 9Ag + 6B1g + 9B2g + 6B3g, seen in Raman spectra alone; 11B1u + 8B2u + 11B3u, seen in infrared spectra alone; and 9Au, seen in neither.", "Only a few kinds of bond are examined in naming a mode's motion, so it may also stretch others.", "The lines are at their harmonic, transverse frequencies. Stability away from Γ wasn't calculated. Intensities are areas, averaged over directions and for a mole of the formula as it's written. A relative one has the largest as 100, and is null where symmetry forbids the line. Brackets give the direction of the field that is absorbed. Only the main shares of the kinetic energy are given.", "The remaining notes are on the crystal's structure and ground state.", "r²SCAN can choose the wrong magnetic order, or give one to a crystal that really has none."], "caution": "Some of these results are doubtful; see the notes after them.", "structure": {"cell": {"a": 8.386, "b": 6.665, "c": 4.877}, "sites": [["Cu", "4a", 0, 0, 0], ["S", "4c", 0.1837, 0.25, 0.4471], ["O", "4c", 0.1305, 0.25, 0.7305], ["O", "4c", 0.3661, 0.25, 0.4333], ["O", "8d", 0.1334, 0.0652, 0.3059]], "relaxed_in": "r²SCAN", "starting_structure": "a measured one from the Crystallography Open Database"}, "values": {"infrared_active_lines": 30, "strongest_line_cm-1": 1180, "its_intensity_km_per_mol": 972, "total_intensity_km_per_mol": 4401, "highest_polar_longitudinal_frequency_cm-1": 1294, "lines": [{"frequency_cm-1": 74, "symmetry": "Au", "relative_intensity": null, "raman_active": false, "kinetic_energy": "Cu 95%"}, {"frequency_cm-1": 79, "symmetry": "B3u (∥ a)", "relative_intensity": 0, "raman_active": false, "kinetic_energy": "O 44%, Cu 43%"}, {"frequency_cm-1": 80, "symmetry": "B2u (∥ b)", "relative_intensity": 1, "raman_active": false, "kinetic_energy": "Cu 91%"}, {"frequency_cm-1": 112, "symmetry": "B3g", "relative_intensity": null, "raman_active": true, "kinetic_energy": "O 68%, S 32%", "motion": "shifts SO₄ groups"}, {"frequency_cm-1": 112, "symmetry": "Ag", "relative_intensity": null, "raman_active": true, "kinetic_energy": "O 77%, S 23%", "motion": "shifts SO₄ groups"}, {"frequency_cm-1": 124, "symmetry": "B1u (∥ c)", "relative_intensity": 1, "raman_active": false, "kinetic_energy": "O 85%", "motion": "turns SO₄ groups"}, {"frequency_cm-1": 127, "symmetry": "Au", "relative_intensity": null, "raman_active": false, "kinetic_energy": "Cu 75%, O 23%"}, {"frequency_cm-1": 131, "symmetry": "B2g", "relative_intensity": null, "raman_active": true, "kinetic_energy": "O 96%", "motion": "turns SO₄ groups"}, {"frequency_cm-1": 140, "symmetry": "B3u (∥ a)", "relative_intensity": 5, "raman_active": false, "kinetic_energy": "Cu 58%, O 36%"}, {"frequency_cm-1": 145, "symmetry": "Au", "relative_intensity": null, "raman_active": false, "kinetic_energy": "O 55%, Cu 42%"}, {"frequency_cm-1": 156, "symmetry": "B1u (∥ c)", "relative_intensity": 5, "raman_active": false, "kinetic_energy": "Cu 79%, O 18%"}, {"frequency_cm-1": 161, "symmetry": "B2u (∥ b)", "relative_intensity": 0, "raman_active": false, "kinetic_energy": "O 53%, Cu 47%"}, {"frequency_cm-1": 164, "symmetry": "B1g", "relative_intensity": null, "raman_active": true, "kinetic_energy": "O 89%", "motion": "turns SO₄ groups"}, {"frequency_cm-1": 181, "symmetry": "B2g", "relative_intensity": null, "raman_active": true, "kinetic_energy": "O 73%, S 27%", "motion": "shifts SO₄ groups"}, {"frequency_cm-1": 184, "symmetry": "B1u (∥ c)", "relative_intensity": 1, "raman_active": false, "kinetic_energy": "Cu 43%, O 38%, S 19%"}, {"frequency_cm-1": 188, "symmetry": "Ag", "relative_intensity": null, "raman_active": true, "kinetic_energy": "O 87%"}, {"frequency_cm-1": 190, "symmetry": "Au", "relative_intensity": null, "raman_active": false, "kinetic_energy": "O 65%, S 28%", "motion": "shifts SO₄ groups"}, {"frequency_cm-1": 191, "symmetry": "B2u (∥ b)", "relative_intensity": 5, "raman_active": false, "kinetic_energy": "O 56%, Cu 42%"}, {"frequency_cm-1": 195, "symmetry": "B3g", "relative_intensity": null, "raman_active": true, "kinetic_energy": "O 99%", "motion": "turns SO₄ groups"}, {"frequency_cm-1": 200, "symmetry": "B1g", "relative_intensity": null, "raman_active": true, "kinetic_energy": "O 79%, S 21%", "motion": "shifts SO₄ groups"}, {"frequency_cm-1": 223, "symmetry": "B3u (∥ a)", "relative_intensity": 4, "raman_active": false, "kinetic_energy": "O 69%, Cu 24%"}, {"frequency_cm-1": 224, "symmetry": "Ag", "relative_intensity": null, "raman_active": true, "kinetic_energy": "O 78%, S 22%", "motion": "shifts SO₄ groups"}, {"frequency_cm-1": 230, "symmetry": "B2u (∥ b)", "relative_intensity": 5, "raman_active": false, "kinetic_energy": "Cu 47%, O 44%"}, {"frequency_cm-1": 231, "symmetry": "Au", "relative_intensity": null, "raman_active": false, "kinetic_energy": "O 56%, Cu 42%"}, {"frequency_cm-1": 237, "symmetry": "B1u (∥ c)", "relative_intensity": 0, "raman_active": false, "kinetic_energy": "Cu 63%, O 31%"}, {"frequency_cm-1": 257, "symmetry": "B3u (∥ a)", "relative_intensity": 2, "raman_active": false, "kinetic_energy": "Cu 79%, O 20%"}, {"frequency_cm-1": 262, "symmetry": "B2g", "relative_intensity": null, "raman_active": true, "kinetic_energy": "O 69%, S 31%", "motion": "shifts SO₄ groups"}, {"frequency_cm-1": 280, "symmetry": "B3g", "relative_intensity": null, "raman_active": true, "kinetic_energy": "O 100%", "motion": "turns SO₄ groups"}, {"frequency_cm-1": 323, "symmetry": "B3u (∥ a)", "relative_intensity": 8, "raman_active": false, "kinetic_energy": "O 50%, Cu 40%"}, {"frequency_cm-1": 337, "symmetry": "B1u (∥ c)", "relative_intensity": 7, "raman_active": false, "kinetic_energy": "Cu 50%, O 41%"}, {"frequency_cm-1": 340, "symmetry": "B1g", "relative_intensity": null, "raman_active": true, "kinetic_energy": "O 96%", "motion": "turns SO₄ groups"}, {"frequency_cm-1": 353, "symmetry": "Au", "relative_intensity": null, "raman_active": false, "kinetic_energy": "O 70%, Cu 30%"}, {"frequency_cm-1": 384, "symmetry": "B2u (∥ b)", "relative_intensity": 7, "raman_active": false, "kinetic_energy": "O 75%, Cu 25%"}, {"frequency_cm-1": 449, "symmetry": "Ag", "relative_intensity": null, "raman_active": true, "kinetic_energy": "O 97%", "motion": "bends SO₄ groups"}, {"frequency_cm-1": 464, "symmetry": "B1g", "relative_intensity": null, "raman_active": true, "kinetic_energy": "O 97%", "motion": "bends SO₄ groups"}, {"frequency_cm-1": 478, "symmetry": "B3g", "relative_intensity": null, "raman_active": true, "kinetic_energy": "O 99%", "motion": "bends SO₄ groups"}, {"frequency_cm-1": 480, "symmetry": "B2g", "relative_intensity": null, "raman_active": true, "kinetic_energy": "O 97%", "motion": "bends SO₄ groups"}, {"frequency_cm-1": 484, "symmetry": "B2u (∥ b)", "relative_intensity": 1, "raman_active": false, "kinetic_energy": "O 92%", "motion": "bends SO₄ groups"}, {"frequency_cm-1": 489, "symmetry": "Au", "relative_intensity": null, "raman_active": false, "kinetic_energy": "O 90%", "motion": "bends SO₄ groups"}, {"frequency_cm-1": 490, "symmetry": "B1u (∥ c)", "relative_intensity": 1, "raman_active": false, "kinetic_energy": "O 85%", "motion": "bends SO₄ groups"}, {"frequency_cm-1": 491, "symmetry": "B3u (∥ a)", "relative_intensity": 2, "raman_active": false, "kinetic_energy": "O 83%", "motion": "bends SO₄ groups"}, {"frequency_cm-1": 553, "symmetry": "Ag", "relative_intensity": null, "raman_active": true, "kinetic_energy": "O 74%, S 26%", "motion": "bends SO₄ groups"}, {"frequency_cm-1": 560, "symmetry": "B3u (∥ a)", "relative_intensity": 3, "raman_active": false, "kinetic_energy": "O 72%, S 26%", "motion": "bends SO₄ groups"}, {"frequency_cm-1": 561, "symmetry": "B1u (∥ c)", "relative_intensity": 5, "raman_active": false, "kinetic_energy": "O 71%, S 28%", "motion": "bends SO₄ groups"}, {"frequency_cm-1": 566, "symmetry": "B2g", "relative_intensity": null, "raman_active": true, "kinetic_energy": "O 76%, S 24%", "motion": "bends SO₄ groups"}, {"frequency_cm-1": 582, "symmetry": "B2g", "relative_intensity": null, "raman_active": true, "kinetic_energy": "O 79%, S 21%", "motion": "bends SO₄ groups"}, {"frequency_cm-1": 591, "symmetry": "Ag", "relative_intensity": null, "raman_active": true, "kinetic_energy": "O 73%, S 27%", "motion": "bends SO₄ groups"}, {"frequency_cm-1": 594, "symmetry": "B3u (∥ a)", "relative_intensity": 6, "raman_active": false, "kinetic_energy": "O 74%, S 26%", "motion": "bends SO₄ groups"}, {"frequency_cm-1": 597, "symmetry": "B1u (∥ c)", "relative_intensity": 2, "raman_active": false, "kinetic_energy": "O 77%, S 21%", "motion": "bends SO₄ groups"}, {"frequency_cm-1": 668, "symmetry": "B3g", "relative_intensity": null, "raman_active": true, "kinetic_energy": "O 73%, S 27%", "motion": "bends SO₄ groups"}, {"frequency_cm-1": 672, "symmetry": "B1g", "relative_intensity": null, "raman_active": true, "kinetic_energy": "O 80%, S 20%", "motion": "bends SO₄ groups"}, {"frequency_cm-1": 678, "symmetry": "B2u (∥ b)", "relative_intensity": 17, "raman_active": false, "kinetic_energy": "O 70%, S 27%", "motion": "bends SO₄ groups"}, {"frequency_cm-1": 697, "symmetry": "Au", "relative_intensity": null, "raman_active": false, "kinetic_energy": "O 74%, S 21%", "motion": "bends SO₄ groups"}, {"frequency_cm-1": 880, "symmetry": "Ag", "relative_intensity": null, "raman_active": true, "kinetic_energy": "O 65%, S 35%", "motion": "stretches S–O antisymmetrically"}, {"frequency_cm-1": 897, "symmetry": "B3u (∥ a)", "relative_intensity": 95, "raman_active": false, "kinetic_energy": "O 69%, S 30%", "motion": "stretches S–O antisymmetrically"}, {"frequency_cm-1": 909, "symmetry": "B1u (∥ c)", "relative_intensity": 6, "raman_active": false, "kinetic_energy": "O 71%, S 28%", "motion": "stretches S–O"}, {"frequency_cm-1": 945, "symmetry": "B2g", "relative_intensity": null, "raman_active": true, "kinetic_energy": "O 86%", "motion": "stretches S–O"}, {"frequency_cm-1": 1035, "symmetry": "Ag", "relative_intensity": null, "raman_active": true, "kinetic_energy": "O 92%", "motion": "stretches S–O"}, {"frequency_cm-1": 1046, "symmetry": "B1u (∥ c)", "relative_intensity": 19, "raman_active": false, "kinetic_energy": "O 86%", "motion": "stretches S–O"}, {"frequency_cm-1": 1047, "symmetry": "B3u (∥ a)", "relative_intensity": 49, "raman_active": false, "kinetic_energy": "O 88%", "motion": "stretches S–O"}, {"frequency_cm-1": 1106, "symmetry": "B2u (∥ b)", "relative_intensity": 93, "raman_active": false, "kinetic_energy": "O 63%, S 37%", "motion": "stretches S–O antisymmetrically"}, {"frequency_cm-1": 1117, "symmetry": "B2g", "relative_intensity": null, "raman_active": true, "kinetic_energy": "O 68%, S 32%", "motion": "stretches S–O antisymmetrically"}, {"frequency_cm-1": 1124, "symmetry": "Au", "relative_intensity": null, "raman_active": false, "kinetic_energy": "O 59%, S 41%", "motion": "stretches S–O antisymmetrically"}, {"frequency_cm-1": 1143, "symmetry": "B3g", "relative_intensity": null, "raman_active": true, "kinetic_energy": "O 61%, S 39%", "motion": "stretches S–O antisymmetrically"}, {"frequency_cm-1": 1164, "symmetry": "B1g", "relative_intensity": null, "raman_active": true, "kinetic_energy": "O 58%, S 42%", "motion": "stretches S–O antisymmetrically"}, {"frequency_cm-1": 1165, "symmetry": "Ag", "relative_intensity": null, "raman_active": true, "kinetic_energy": "O 57%, S 43%", "motion": "stretches S–O antisymmetrically"}, {"frequency_cm-1": 1180, "symmetry": "B1u (∥ c)", "relative_intensity": 100, "raman_active": false, "kinetic_energy": "O 57%, S 43%", "motion": "stretches S–O antisymmetrically"}, {"frequency_cm-1": 1184, "symmetry": "B2g", "relative_intensity": null, "raman_active": true, "kinetic_energy": "O 57%, S 43%", "motion": "stretches S–O antisymmetrically"}, {"frequency_cm-1": 1194, "symmetry": "B3u (∥ a)", "relative_intensity": 0, "raman_active": false, "kinetic_energy": "O 55%, S 44%", "motion": "stretches S–O antisymmetrically"}]}, "ground_state": {"method": "r²SCAN", "program": "dft", "energy_above_hull_meV_per_atom": 0, "magnetic_order": "antiferromagnetic"}, "notes_on_the_results": {"notes": ["The second strongest line, at 897 cm⁻¹, is 95% as strong as the strongest, so a small error could make them change places.", "The Born charges, as means over directions and each element's atoms, are 2.32 for Cu, 4.15 for S and −1.62 for O. A line's dipole needn't follow from the mean Born charges, since their principal values run from −3.02 to −0.79 for O.", "The remaining notes are on the crystal's structure and ground state.", "Without a U, the gap in r²SCAN of a compound with moments on an open d shell can be several times too narrow."]}, "run_times": {"this_property": ["r²SCAN finite-difference Γ-point phonons with their ground state (24 atoms, 90 k-points, spin-polarised): 26 min on 16 vCPUs (AMD EPYC).", "r²SCAN single point with Berry-phase polarisation, 22 runs (24 atoms, 240 k-points, spin-polarised): 2.4 to 9.5 min each on 16 vCPUs, summing to 1.8 h.", "HSE06 single point (24 atoms, 36 k-points, spin-polarised): 61 s on 16 vCPUs (AMD EPYC).", "HSE06 DFPT permittivity and Born charges with their ground state (24 atoms, 36 k-points, spin-polarised): 27 min on 32 vCPUs (AMD EPYC).", "Together these used 50 vCPU-hours."]}}